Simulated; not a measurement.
{"formula": "CuZn2AlS4", "space_group": "I-42m", "property": "point defect", "of": {"defect": "Si on Al's site"}, "method": {"name": "r²SCAN supercell at one k-point, searched from several starting structures in PBEsol, corrected for its size, and set against HSE06's band edges", "program": "VASP 6.6.1, with our DFT code for the band edges and the permittivity, and pydefect 0.10.1 for the correction", "known_error": "Twenty donors' levels were 0.15 eV from measured ones on average, but the seven deeper than 0.1 eV were 0.4 off and the worst 1.4; formation energies were 0.5 eV off for Schottky and Frenkel pairs, nearly all in halides, and a like calculation of neutral oxygen vacancies was 0.8 eV off."}, "notes": ["Charges from +1 to −1 were calculated, in a supercell of 48 atoms whose images lie 10.0 Å apart. There, at one mean-value k-point, away from Γ, VASP relaxed nine defect structures with PBEsol, and then, with r²SCAN, the best at each charge that the defect held. A relaxation stops, often at its first step in the second functional, once it is predicted to gain under 4 meV more in the first or 8 meV in the second, and that gain is counted. One that runs out of steps may have up to 50 meV left. The size correction (after Kumagai and Oba) uses a static permittivity of 8.3.", "The remaining notes are on the crystal's structure and ground state.", "r²SCAN puts Cu's and Ag's filled d levels too high, so such a compound's gap is typically 0.6 to 1.1 eV too narrow, and can close."], "caution": "Some of these results are doubtful; see the notes after them.", "values": {"host_band_gap_eV": 3.08, "stable_charges": null, "transition_levels": [{"charges": "+1/0", "above_valence_band_eV": null, "below_conduction_band_eV": null}, {"charges": "0/-1", "above_valence_band_eV": null, "below_conduction_band_eV": null}], "formation_energy_with_fermi_level_at_valence_band_top_eV": {"+1": -0.85, "0": null, "-1": 4.48}, "formation_energy_with_fermi_level_in_mid_gap_eV": null, "growth_for_these_energies": {"favours_the_defect": "most", "chemical_potentials_from_elements_at_0_K_eV": {"Si": -0.14, "Al": -1.69}, "in_equilibrium_with": ["solid ZnS from the Materials Project", "solid Cu₄Si from our own calculations", "solid SiS₂ from the Materials Project", "solid Cu₂ZnSiS₄ from the Materials Project"]}, "unpaired_electrons": {"+1": 0, "0": 1, "-1": 0}}, "structure": {"cell": {"a": 5.343, "c": 10.63}, "sites": [["Cu", "2a", 0, 0, 0], ["Zn", "4d", 0, 0.5, 0.25], ["Al", "2b", 0, 0, 0.5], ["S", "8i", 0.2463, 0.2463, 0.3786]], "relaxed_in": "r²SCAN", "starting_structure": "a calculated one, made by putting other elements into a structure from the Materials Project or the Crystallography Open Database and relaxing it with the learned potential PET-OMat"}, "ground_state": {"method": "r²SCAN", "program": "our DFT code", "energy_above_hull_meV_per_atom": 1, "magnetic_order": "none"}, "notes_on_the_results": {"notes": ["Aligned by the mean electrostatic potential, HSE06's valence-band top lies 0.75 eV below r²SCAN's, and its conduction-band bottom 0.12 eV above r²SCAN's, whose gap is 2.21 eV with the supercell's settings. Unless it is said below, a deep level stays put while those edges move, so its depth changes by that edge's shift.", "The charges' crossing (+1/−1) lies 2.66 eV above the valence-band top.", "At a charge of +1, it has 4 S at 2.16 Å, where Al had 4 S at 2.26 Å. At a charge of −1, it has 3 S at 2.27 to 2.30 Å and 1 Cu at 2.68 Å, where Al had 4 S at 2.26 Å (of which 1 S is now 3.56 Å away), and lies 1.4 Å off the site. At a charge of 0 the defect has the localised electron. 28% of its orbital is on one Si, with 47% in all on four S nearby. The Si's 4 bonds to S, of 2.16 Å, lengthen by between 0.10 and 0.19 Å.", "The following capture's numbers are only for information, and aren't settled, since the energy of one of its two charges isn't. At a charge of 0 the defect can capture a hole from the valence-band top, which frees 2.51 eV. The atoms then move, by 2.9 amu^½ Å in mass-weighted distance, and give 0.83 eV to phonons, so the emission peaks at 1.68 eV. Of that relaxation, 0.11 eV is the correction for the cell's size, mostly for the ions' polarisation beyond it. The motion and its forces are only those within the cell. By the forces that set off that motion, the phonons' mean energy is 33 meV, and so the Huang–Rhys factor is 25. That makes the band 0.39 eV wide at half its height in the cold, and 0.52 eV at 300 K. The two states' parabolas cross 0.85 eV up, which is the classical barrier to capture without light. Any error in HSE06's gap passes into these energies.", "At a charge of 0 the electron is loosely trapped. In our tests such ones came out up to 1.1 eV deeper than in HSE06, so that charge's energy and levels aren't settled. That charge may be the lowest in mid-gap, so the energy there isn't settled.", "These numbers aren't settled, and are only for information. The charges that came out stable are +1, 0 and −1. With the Fermi level at the valence-band top, the formation energy came out at 1.66 eV at a charge of 0. A localised carrier's energy is from an orbital of the distorted cell without it, and moves with its band edge from r²SCAN to HSE06. Counted from the valence-band top, the runs put the level (+1/0) at 2.51 eV and the level (0/−1) at 2.82 eV. In mid-gap the formation energy came out at 0.69 eV.", "With the Fermi level less than 0.85 eV above the valence-band top its energy is below zero, so it would form until it had pushed the Fermi level back.", "Only the nearest neighbours are listed, so longer bonds may be left out. HSE06 often makes so wide a gap too narrow, by a few tenths of an eV or, in the widest, by over 2 eV, so levels may lie further from one edge or both than is given, and one just inside the true gap may be missed. The edges' error also passes into the formation energies of charged states, and of those with a shallow or localised carrier."]}, "run_times": {"this_property": ["Our DFT code, r²SCAN single point (8 atoms, 75 k-points): 4 s on 4 vCPUs (AMD EPYC).", "Our DFT code, HSE06 single point (8 atoms, 75 k-points): 24 s on 16 vCPUs (AMD EPYC).", "Our DFT code, r²SCAN single point with band energies (8 atoms, 147 k-points, bands at 4 k-points): 7 s on 4 vCPUs (AMD EPYC).", "Our DFT code, r²SCAN DFPT Γ-point phonons, permittivity and Born charges with their ground state (8 atoms, 5×5×5 k-mesh, further k-points of its own for the field's response): 45 s on 4 vCPUs (AMD EPYC 9R45).", "pydefect, finite-size charge corrections, 13 runs: 2 to 3 s each on 4 vCPUs (AMD EPYC), summing to 34 s.", "Its runs, timed or not, include those on the perfect crystal, and any on an element, but not those behind its hull of competing phases."]}}